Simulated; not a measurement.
{"material": "amorphous Mg₀.₉Sm₀.₁O₁.₀₅ on Si₃Ge", "family": "amorphous insulators on silicon, germanium and other cubic channels", "design": {"channel": "Si3Ge", "host": "Mg", "guest": "Sm", "share": 0.1, "nitrogen": 0}, "what": "one periodic stack of amorphous Mg₀.₉Sm₀.₁O₁.₀₅ and Si₃Ge(001), with two interfaces", "formula": "Mg59Sm6Ge24O84Si64", "method": "A stack is periodic, with two abrupt interfaces on Si₃Ge(001), and has no native oxide, interlayer, hydrogen or fixed charge. The insulator has just enough extra anions to take the electrons of the faces' cut bonds. The channel is an unstrained, ordered cell of eight atoms, and not a random alloy. The insulator was melted and quenched between the faces by the learned potential PET-MAD, with every mass set to 25 u, under restraints that keep the channel whole, its back bonds free of anions, the anions apart and the film unpolarised. Then r²SCAN relaxed it for up to about eight steps at one k-point, with the channel's inner planes held, and lined up the two sides by the potentials at their atoms. The insulator's edges are medians over 6 cells of the glass alone, which PET-MAD quenched and r²SCAN relaxed. They are from PBE0 with 1/ε∞ of exact exchange, in one snapshot of PET-MAD's zero-point and 300 K vibrations. The channel's edges are HSE06's at r²SCAN's lattice, with the valence edge raised as spin–orbit coupling raises r²SCAN's. The code is our DFT code, but for the channel's lattice and spin–orbit shift and the glass's ε∞, which are VASP's.", "check_against_measurements": {"summary": "This method failed its check, against internal photoemission from one group on 12 channels and photoemission from seven groups on silicon. Between channels, a change in the insulator's conduction edge over the channel's valence edge was 0.68 eV off (root mean square), where 0.5 was allowed and predicting no change gives 0.70. A change of insulator was 0.69 eV off for electrons, against 0.64, and 0.87 for holes, against 0.92. Without silica, both were about twice as far off as predicting no change. Against internal photoemission, the conduction edges of insulators other than silica lay 0.5 eV too low on silicon, on average, and 0.5 eV too high on germanium. Barriers for holes were 0.7 eV too high on average, and Al₂O₃'s and HfO₂'s on silicon 0.9 to 2.3 eV too high. Nine of the alloy channels weren't compared, SiGe among them. The channel's gap, which the barrier for electrons subtracts, is unchecked, as are the density, the permittivity and the bonds.", "properties": {}}, "known_limit": "Where our DFT code holds a lanthanide's 4f shell in the core, it uses pslibrary's PAW files with an added f projector. That projector was set by agreement with VASP, so a repeat in VASP isn't wholly independent.", "caveats": ["The potential feels no long-range field, and it sets where the ions near the interface end up, and so the interface's dipole. Melting eight pairs again in r²SCAN moved their mean barriers by up to 0.7 eV, and the standard errors leave that out.", "A stack has a gap if r²SCAN gives it over 0.3 eV at its one k-point. The others are averaged in, and the mean is unsound if they are the majority.", "The learned potential treated Sm as Y. DFT has Sm with its 4f shell in the core, so the edges leave out any 4f levels.", "By our own rule, a cell is partly crystallised if its cations' strongest Bragg peak is over half a perfect crystal's. Glassy ones have 0.15 to 0.4 of it, and some lie between.", "The hybrid's gaps of these glasses can miss those of real films by about 2 eV either way. Silica's is 9.9 eV against a measured 8.9 (Afanas'ev and Stesmans, 2000)."], "against_photoemission": "This very pair wasn't compared. In the check's MgO on Si, the insulator's conduction edge over the channel's valence edge is 0.80 eV below one group's measured value, and the barrier for holes is 0.31 eV above what follows from that group's gap of the insulator. This design may miss by another amount.", "this_stack": {"electron_barrier_ev": 1.865, "hole_barrier_ev": 2.866, "r2scan_gap_at_one_k_point_ev": 1.068}, "mean_of_all_stacks": {"electron_barrier_ev": 1.698, "hole_barrier_ev": 3.036, "percent_with_a_gap": 100.0}, "partly_crystallised": false, "strongest_bragg_peak_of_the_cations": 0.201, "mean_atom_of_the_channel_faces": {"bonds_to_insulator_anions": 2.062, "bonds_to_insulator_cations": 0.188, "bonds_along_the_face": 0.0, "share_with_under_four_bonds": 0.0}, "largest_force_left_ev_angstrom": 0.229, "quench_ps": 14.1, "structure_from_learned_potential": {"lattice_angstrom": [[10.99, 0.0, 0.0], [0.0, 10.99, 0.0], [0.0, 0.0, 30.531]], "sites_fractional": [["Si", 0.0203, 0.0373, 0.4551], ["Si", 0.248, 0.2308, 0.4501], ["Si", 0.9642, 0.4904, 0.4567], ["Si", 0.2775, 0.7984, 0.4552], ["Si", 0.4947, 0.9905, 0.4456], ["Si", 0.7571, 0.2853, 0.4583], ["Si", 0.5266, 0.5332, 0.4477], ["Si", 0.7359, 0.7334, 0.4509], ["Ge", 0.124, 0.3829, 0.4135], ["Si", 0.3816, 0.1281, 0.4023], ["Ge", 0.1211, 0.8849, 0.4093], ["Si", 0.3765, 0.6436, 0.4096], ["Ge", 0.627, 0.3821, 0.4053], ["Si", 0.8717, 0.1402, 0.4123], ["Ge", 0.6287, 0.8707, 0.4046], ["Si", 0.8746, 0.6265, 0.4057], ["Si", 0.0006, 0.2547, 0.3635], ["Ge", 0.2508, 0.0017, 0.3593], ["Si", 0.0017, 0.7523, 0.3622], ["Ge", 0.2514, 0.5068, 0.3642], ["Si", 0.5036, 0.255, 0.3596], ["Ge", 0.7567, 0.0069, 0.3626], ["Si", 0.4997, 0.7512, 0.3595], ["Ge", 0.7541, 0.5034, 0.3585], ["Si", 0.1236, 0.1264, 0.315], ["Si", 0.3764, 0.3736, 0.315], ["Si", 0.1236, 0.6264, 0.315], ["Si", 0.3764, 0.8736, 0.315], ["Si", 0.6236, 0.1264, 0.315], ["Si", 0.8764, 0.3736, 0.315], ["Si", 0.6236, 0.6264, 0.315], ["Si", 0.8764, 0.8736, 0.315], ["Si", 0.9986, 0.0014, 0.271], ["Si", 0.2514, 0.2486, 0.271], ["Si", 0.9986, 0.5014, 0.271], ["Si", 0.2514, 0.7486, 0.271], ["Si", 0.4986, 0.0014, 0.271], ["Si", 0.7514, 0.2486, 0.271], ["Si", 0.4986, 0.5014, 0.271], ["Si", 0.7514, 0.7486, 0.271], ["Ge", 0.1236, 0.3736, 0.226], ["Si", 0.3764, 0.1264, 0.226], ["Ge", 0.1236, 0.8736, 0.226], ["Si", 0.3764, 0.6264, 0.226], ["Ge", 0.6236, 0.3736, 0.226], ["Si", 0.8764, 0.1264, 0.226], ["Ge", 0.6236, 0.8736, 0.226], ["Si", 0.8764, 0.6264, 0.226], ["Si", 0.9986, 0.2486, 0.18], ["Ge", 0.2514, 0.0014, 0.18], ["Si", 0.9986, 0.7486, 0.18], ["Ge", 0.2514, 0.5014, 0.18], ["Si", 0.4986, 0.2486, 0.18], ["Ge", 0.7514, 0.0014, 0.18], ["Si", 0.4986, 0.7486, 0.18], ["Ge", 0.7514, 0.5014, 0.18], ["Si", 0.1236, 0.1264, 0.135], ["Si", 0.3764, 0.3736, 0.135], ["Si", 0.1236, 0.6264, 0.135], ["Si", 0.3764, 0.8736, 0.135], ["Si", 0.6236, 0.1264, 0.135], ["Si", 0.8764, 0.3736, 0.135], ["Si", 0.6236, 0.6264, 0.135], ["Si", 0.8764, 0.8736, 0.135], ["Si", 0.9993, 0.0007, 0.0931], ["Si", 0.2487, 0.2519, 0.094], ["Si", 0.9956, 0.5045, 0.0913], ["Si", 0.2564, 0.7446, 0.0897], ["Si", 0.5081, 0.991, 0.0906], ["Si", 0.7551, 0.2475, 0.0878], ["Si", 0.5037, 0.4994, 0.0878], ["Si", 0.746, 0.755, 0.09], ["Ge", 0.1182, 0.3727, 0.0489], ["Si", 0.3817, 0.1276, 0.0549], ["Ge", 0.1216, 0.8741, 0.0492], ["Si", 0.3931, 0.6371, 0.0419], ["Ge", 0.6341, 0.3711, 0.0381], ["Si", 0.8904, 0.1241, 0.045], ["Ge", 0.6168, 0.8614, 0.0378], ["Si", 0.8838, 0.6421, 0.0471], ["Si", 0.0306, 0.2322, 0.9991], ["Ge", 0.2383, 0.0243, 0.0109], ["Si", 0.9929, 0.774, 0.999], ["Ge", 0.2639, 0.4851, 0.0062], ["Si", 0.4748, 0.2485, 0.0031], ["Ge", 0.78, 0.9804, 0.9996], ["Si", 0.5176, 0.7244, 0.9751], ["Ge", 0.7609, 0.5358, 0.9951], ["O", 0.4451, 0.9133, 0.5664], ["Mg", 0.2229, 0.9553, 0.7323], ["Sm", 0.0013, 0.0029, 0.8263], ["Mg", 0.5046, 0.8642, 0.7653], ["Mg", 0.781, 0.2878, 0.8499], ["O", 0.3771, 0.3755, 0.7235], ["Mg", 0.773, 0.5648, 0.7475], ["Mg", 0.1337, 0.7434, 0.7614], ["O", 0.5091, 0.4159, 0.5784], ["O", 0.9677, 0.536, 0.6048], ["Mg", 0.566, 0.2353, 0.901], ["Mg", 0.2242, 0.0363, 0.9054], ["O", 0.8563, 0.1266, 0.8683], ["Mg", 0.9148, 0.5582, 0.8262], ["Mg", 0.4406, 0.2682, 0.6128], ["O", 0.7877, 0.0426, 0.5767], ["Mg", 0.1369, 0.4397, 0.5918], ["Mg", 0.1536, 0.1993, 0.5328], ["Mg", 0.3383, 0.5414, 0.9064], ["O", 0.8044, 0.327, 0.6291], ["O", 0.4002, 0.9597, 0.7243], ["O", 0.5563, 0.3116, 0.6631], ["O", 0.6749, 0.56, 0.6607], ["Mg", 0.5179, 0.4821, 0.6931], ["O", 0.0205, 0.2308, 0.65], ["Mg", 0.8686, 0.1603, 0.6189], ["Mg", 0.2522, 0.7975, 0.929], ["O", 0.8127, 0.8307, 0.8731], ["O", 0.7414, 0.7487, 0.7384], ["Mg", 0.4798, 0.9921, 0.9266], ["Mg", 0.408, 0.6418, 0.7818], ["O", 0.1292, 0.3668, 0.7564], ["Sm", 0.7324, 0.3096, 0.7033], ["Mg", 0.9586, 0.409, 0.6559], ["Mg", 0.9702, 0.3006, 0.7754], ["O", 0.6867, 0.2574, 0.5034], ["Mg", 0.782, 0.9014, 0.6337], ["O", 0.4362, 0.7854, 0.8159], ["O", 0.8988, 0.9143, 0.7722], ["Mg", 0.5843, 0.5518, 0.5394], ["Mg", 0.2073, 0.2065, 0.7691], ["O", 0.2947, 0.9577, 0.9626], ["Mg", 0.2981, 0.3016, 0.9368], ["Mg", 0.1137, 0.6525, 0.5312], ["Mg", 0.1201, 0.912, 0.5389], ["O", 0.1776, 0.7988, 0.7025], ["O", 0.8888, 0.8635, 0.9774], ["O", 0.367, 0.3526, 0.9943], ["O", 0.1093, 0.5256, 0.6738], ["O", 0.5961, 0.8469, 0.6519], ["O", 0.866, 0.3841, 0.4723], ["O", 0.173, 0.1183, 0.7143], ["Mg", 0.8064, 0.6344, 0.6229], ["O", 0.3772, 0.9082, 0.4653], ["O", 0.6407, 0.9524, 0.7929], ["Mg", 0.4826, 0.3139, 0.5224], ["O", 0.904, 0.7609, 0.6599], ["O", 0.1666, 0.8993, 0.7911], ["O", 0.4429, 0.4786, 0.8063], ["O", 0.131, 0.1393, 0.4669], ["O", 0.2374, 0.2063, 0.8895], ["Mg", 0.5196, 0.3381, 0.7736], ["O", 0.7508, 0.5288, 0.5633], ["Mg", 0.3711, 0.3232, 0.8478], ["Mg", 0.2796, 0.4395, 0.7782], ["O", 0.6332, 0.63, 0.4684], ["Mg", 0.402, 0.0496, 0.5282], ["Mg", 0.9911, 0.1255, 0.6997], ["O", 0.5756, 0.0699, 0.8786], ["O", 0.8436, 0.0389, 0.6714], ["O", 0.3886, 0.5821, 0.661], ["O", 0.553, 0.0449, 0.4894], ["Mg", 0.2715, 0.4574, 0.6789], ["O", 0.2225, 0.4247, 0.847], ["O", 0.9291, 0.3791, 0.8318], ["O", 0.6147, 0.605, 0.9725], ["O", 0.7129, 0.3292, 0.9121], ["Sm", 0.4328, 0.1613, 0.7081], ["O", 0.2274, 0.7746, 0.5059], ["Mg", 0.6023, 0.471, 0.9213], ["O", 0.8347, 0.5729, 0.9434], ["Mg", 0.3863, 0.5357, 0.5985], ["O", 0.1002, 0.9175, 0.8841], ["O", 0.607, 0.2944, 0.8308], ["O", 0.207, 0.4791, 0.9491], ["O", 0.5762, 0.8226, 0.9375], ["Mg", 0.0495, 0.512, 0.7332], ["O", 0.2548, 0.8268, 0.6161], ["O", 0.6082, 0.1726, 0.7427], ["O", 0.4852, 0.667, 0.5708], ["O", 0.3572, 0.9159, 0.8883], ["Mg", 0.9812, 0.7894, 0.8978], ["O", 0.4919, 0.1737, 0.5615], ["O", 0.4843, 0.4701, 0.4925], ["O", 0.87, 0.1851, 0.7434], ["O", 0.0772, 0.1729, 0.8097], ["Mg", 0.9085, 0.78, 0.7243], ["O", 0.3824, 0.213, 0.7922], ["Mg", 0.8562, 0.9052, 0.5413], ["O", 0.2768, 0.6878, 0.8759], ["O", 0.9698, 0.2939, 0.9566], ["Mg", 0.634, 0.7152, 0.691], ["O", 0.4804, 0.1725, 0.9571], ["O", 0.7532, 0.6059, 0.8116], ["Mg", 0.8555, 0.6686, 0.5397], ["Mg", 0.5601, 0.1118, 0.8145], ["Mg", 0.1946, 0.2083, 0.6515], ["Mg", 0.0228, 0.5474, 0.9327], ["Sm", 0.7542, 0.023, 0.7389], ["Mg", 0.5799, 0.8105, 0.588], ["Mg", 0.7597, 0.7968, 0.8034], ["Sm", 0.3753, 0.781, 0.6757], ["Mg", 0.7394, 0.9968, 0.887], ["Mg", 0.7179, 0.7064, 0.9092], ["O", 0.0475, 0.321, 0.5561], ["O", 0.4419, 0.3856, 0.9054], ["Mg", 0.8959, 0.4169, 0.5592], ["Mg", 0.4632, 0.7549, 0.8789], ["O", 0.7526, 0.0569, 0.9499], ["O", 0.7626, 0.7826, 0.5828], ["O", 0.6368, 0.4452, 0.7436], ["O", 0.2311, 0.6108, 0.7798], ["Mg", 0.1697, 0.5904, 0.8411], ["O", 0.1466, 0.1451, 0.9834], ["O", 0.0682, 0.7205, 0.9563], ["Mg", 0.2766, 0.8477, 0.8376], ["O", 0.2718, 0.3584, 0.6244], ["Mg", 0.8351, 0.2066, 0.9295], ["O", 0.4874, 0.7081, 0.7299], ["O", 0.0164, 0.6225, 0.8729], ["Sm", 0.0877, 0.7045, 0.6339], ["O", 0.9791, 0.6501, 0.7652], ["Mg", 0.6078, 0.5158, 0.8272], ["O", 0.3957, 0.6853, 0.9472], ["O", 0.2212, 0.5936, 0.5765], ["O", 0.3116, 0.2509, 0.498], ["O", 0.5834, 0.61, 0.882], ["Mg", 0.1004, 0.295, 0.856], ["Mg", 0.3421, 0.7634, 0.5614], ["Mg", 0.3257, 0.9912, 0.6049], ["O", 0.2247, 0.0483, 0.5549], ["Mg", 0.6503, 0.114, 0.5408], ["O", 0.8893, 0.4358, 0.7195], ["O", 0.0113, 0.7805, 0.5598], ["O", 0.3524, 0.1265, 0.6443], ["Mg", 0.6581, 0.4231, 0.6149], ["O", 0.9868, 0.9885, 0.5038], ["O", 0.801, 0.7869, 0.4939], ["O", 0.9841, 0.5622, 0.5034]]}, "structure_after_r2scan": {"lattice_angstrom": [[10.99, 0.0, 0.0], [0.0, 10.99, 0.0], [0.0, 0.0, 30.531]], "sites_fractional": [["Si", 0.0153, 0.0281, 0.4528], ["Si", 0.2373, 0.2279, 0.4483], ["Si", 0.963, 0.4868, 0.4521], ["Si", 0.274, 0.793, 0.4526], ["Si", 0.4903, 0.9861, 0.4437], ["Si", 0.7613, 0.2752, 0.4557], ["Si", 0.523, 0.5241, 0.4453], ["Si", 0.731, 0.7248, 0.4479], ["Ge", 0.1219, 0.3805, 0.4109], ["Si", 0.3775, 0.127, 0.4024], ["Ge", 0.1182, 0.8795, 0.4079], ["Si", 0.3749, 0.6387, 0.4085], ["Ge", 0.6247, 0.3731, 0.4047], ["Si", 0.8708, 0.1331, 0.4102], ["Ge", 0.626, 0.8677, 0.4037], ["Si", 0.872, 0.6235, 0.4032], ["Si", 0.9988, 0.2515, 0.3622], ["Ge", 0.2491, 0.9996, 0.359], ["Si", 0.9992, 0.7496, 0.3607], ["Ge", 0.2507, 0.5047, 0.3626], ["Si", 0.5001, 0.2511, 0.3589], ["Ge", 0.7542, 0.0039, 0.3612], ["Si", 0.4978, 0.7489, 0.3587], ["Ge", 0.7503, 0.4987, 0.3577], ["Si", 0.1236, 0.1264, 0.315], ["Si", 0.3764, 0.3736, 0.315], ["Si", 0.1236, 0.6264, 0.315], ["Si", 0.3764, 0.8736, 0.315], ["Si", 0.6236, 0.1264, 0.315], ["Si", 0.8764, 0.3736, 0.315], ["Si", 0.6236, 0.6264, 0.315], ["Si", 0.8764, 0.8736, 0.315], ["Si", 0.9986, 0.0014, 0.271], ["Si", 0.2514, 0.2486, 0.271], ["Si", 0.9986, 0.5014, 0.271], ["Si", 0.2514, 0.7486, 0.271], ["Si", 0.4986, 0.0014, 0.271], ["Si", 0.7514, 0.2486, 0.271], ["Si", 0.4986, 0.5014, 0.271], ["Si", 0.7514, 0.7486, 0.271], ["Ge", 0.1236, 0.3736, 0.226], ["Si", 0.3764, 0.1264, 0.226], ["Ge", 0.1236, 0.8736, 0.226], ["Si", 0.3764, 0.6264, 0.226], ["Ge", 0.6236, 0.3736, 0.226], ["Si", 0.8764, 0.1264, 0.226], ["Ge", 0.6236, 0.8736, 0.226], ["Si", 0.8764, 0.6264, 0.226], ["Si", 0.9986, 0.2486, 0.18], ["Ge", 0.2514, 0.0014, 0.18], ["Si", 0.9986, 0.7486, 0.18], ["Ge", 0.2514, 0.5014, 0.18], ["Si", 0.4986, 0.2486, 0.18], ["Ge", 0.7514, 0.0014, 0.18], ["Si", 0.4986, 0.7486, 0.18], ["Ge", 0.7514, 0.5014, 0.18], ["Si", 0.1236, 0.1264, 0.135], ["Si", 0.3764, 0.3736, 0.135], ["Si", 0.1236, 0.6264, 0.135], ["Si", 0.3764, 0.8736, 0.135], ["Si", 0.6236, 0.1264, 0.135], ["Si", 0.8764, 0.3736, 0.135], ["Si", 0.6236, 0.6264, 0.135], ["Si", 0.8764, 0.8736, 0.135], ["Si", 0.0017, 0.9989, 0.0928], ["Si", 0.2477, 0.2505, 0.0939], ["Si", 0.9948, 0.5026, 0.0917], ["Si", 0.2555, 0.7458, 0.0889], ["Si", 0.5086, 0.9903, 0.0912], ["Si", 0.7565, 0.2451, 0.0878], ["Si", 0.504, 0.4982, 0.0871], ["Si", 0.7453, 0.7552, 0.0908], ["Ge", 0.1125, 0.3676, 0.0491], ["Si", 0.3767, 0.1206, 0.055], ["Ge", 0.1191, 0.8708, 0.0469], ["Si", 0.3849, 0.6304, 0.0406], ["Ge", 0.6308, 0.3641, 0.0381], ["Si", 0.8913, 0.1209, 0.0447], ["Ge", 0.6117, 0.8566, 0.0387], ["Si", 0.8762, 0.6344, 0.048], ["Si", 0.0296, 0.2292, 0.9977], ["Ge", 0.2375, 0.0195, 0.0076], ["Si", 0.9837, 0.7645, 1.0], ["Ge", 0.2558, 0.4771, 0.0055], ["Si", 0.4674, 0.2453, 0.0045], ["Ge", 0.7769, 0.9741, 0.0033], ["Si", 0.495, 0.7009, 0.9755], ["Ge", 0.7478, 0.5286, 0.9962], ["O", 0.4375, 0.9014, 0.566], ["Mg", 0.2223, 0.9339, 0.7328], ["Sm", 0.9827, 0.9813, 0.83], ["Mg", 0.5143, 0.8219, 0.763], ["Mg", 0.7512, 0.2611, 0.8501], ["O", 0.3621, 0.3789, 0.7196], ["Mg", 0.7787, 0.5503, 0.7507], ["Mg", 0.1136, 0.7263, 0.757], ["O", 0.4941, 0.4036, 0.5758], ["O", 0.9562, 0.5168, 0.6036], ["Mg", 0.5521, 0.2137, 0.9032], ["Mg", 0.2235, 0.0125, 0.8998], ["O", 0.8391, 0.1092, 0.8705], ["Mg", 0.8622, 0.528, 0.845], ["Mg", 0.4246, 0.2534, 0.6113], ["O", 0.7787, 0.0249, 0.5755], ["Mg", 0.1215, 0.4244, 0.5869], ["Mg", 0.1391, 0.1859, 0.5303], ["Mg", 0.309, 0.5143, 0.902], ["O", 0.7933, 0.3105, 0.623], ["O", 0.402, 0.9338, 0.7271], ["O", 0.5389, 0.3009, 0.6608], ["O", 0.6658, 0.5401, 0.6581], ["Mg", 0.5044, 0.4789, 0.6935], ["O", 0.0054, 0.213, 0.6511], ["Mg", 0.8593, 0.1413, 0.6179], ["Mg", 0.2299, 0.7775, 0.9247], ["O", 0.8047, 0.8167, 0.877], ["O", 0.7128, 0.7599, 0.7379], ["Mg", 0.4633, 0.9654, 0.9296], ["Mg", 0.3773, 0.6094, 0.7722], ["O", 0.1082, 0.3434, 0.7589], ["Sm", 0.7205, 0.2979, 0.7015], ["Mg", 0.9528, 0.3944, 0.6563], ["Mg", 0.9474, 0.286, 0.7774], ["O", 0.7086, 0.2408, 0.503], ["Mg", 0.7707, 0.884, 0.6301], ["O", 0.4452, 0.7293, 0.8134], ["O", 0.8856, 0.8997, 0.7723], ["Mg", 0.5767, 0.5364, 0.5372], ["Mg", 0.1767, 0.1819, 0.77], ["O", 0.2904, 0.9491, 0.9586], ["Mg", 0.2967, 0.2731, 0.9387], ["Mg", 0.107, 0.6449, 0.528], ["Mg", 0.1134, 0.8992, 0.5377], ["O", 0.1735, 0.785, 0.7], ["O", 0.8793, 0.8536, 0.9785], ["O", 0.3623, 0.3498, 0.9938], ["O", 0.0978, 0.5064, 0.6737], ["O", 0.5881, 0.826, 0.648], ["O", 0.8647, 0.3809, 0.4649], ["O", 0.1601, 0.0944, 0.7147], ["Mg", 0.7941, 0.6148, 0.6189], ["O", 0.3732, 0.9027, 0.4636], ["O", 0.6266, 0.9294, 0.7972], ["Mg", 0.4547, 0.3075, 0.5219], ["O", 0.8811, 0.7443, 0.6577], ["O", 0.1615, 0.8736, 0.7904], ["O", 0.4309, 0.4621, 0.8057], ["O", 0.1234, 0.1328, 0.4637], ["O", 0.2429, 0.1829, 0.8881], ["Mg", 0.5241, 0.3244, 0.7787], ["O", 0.7408, 0.5128, 0.5607], ["Mg", 0.3656, 0.307, 0.8474], ["Mg", 0.2693, 0.4018, 0.776], ["O", 0.6286, 0.6212, 0.4652], ["Mg", 0.3985, 0.0336, 0.5264], ["Mg", 0.9775, 0.1044, 0.7003], ["O", 0.5666, 0.0411, 0.8862], ["O", 0.834, 0.0176, 0.6698], ["O", 0.3748, 0.5725, 0.6543], ["O", 0.5489, 0.0372, 0.488], ["Mg", 0.2617, 0.4483, 0.6732], ["O", 0.2103, 0.4089, 0.8519], ["O", 0.8884, 0.3608, 0.8311], ["O", 0.6003, 0.588, 0.9722], ["O", 0.6973, 0.3153, 0.9111], ["Sm", 0.412, 0.1616, 0.7104], ["O", 0.2225, 0.7659, 0.503], ["Mg", 0.5855, 0.4566, 0.9185], ["O", 0.8228, 0.5605, 0.9443], ["Mg", 0.3739, 0.5251, 0.5933], ["O", 0.0923, 0.8921, 0.8878], ["O", 0.5718, 0.2445, 0.835], ["O", 0.1914, 0.4653, 0.9501], ["O", 0.5586, 0.8058, 0.9415], ["Mg", 0.0435, 0.4953, 0.7343], ["O", 0.2377, 0.819, 0.61], ["O", 0.5931, 0.166, 0.7432], ["O", 0.4747, 0.6548, 0.5655], ["O", 0.3524, 0.8904, 0.8829], ["Mg", 0.9694, 0.7665, 0.9006], ["O", 0.482, 0.1643, 0.5586], ["O", 0.4804, 0.4572, 0.4894], ["O", 0.8572, 0.1652, 0.7435], ["O", 0.0583, 0.1561, 0.8144], ["Mg", 0.8837, 0.7754, 0.721], ["O", 0.3456, 0.2198, 0.7871], ["Mg", 0.8499, 0.8899, 0.5389], ["O", 0.2553, 0.6662, 0.8717], ["O", 0.9681, 0.2903, 0.9544], ["Mg", 0.6318, 0.6955, 0.6875], ["O", 0.4657, 0.1663, 0.959], ["O", 0.7402, 0.6082, 0.8111], ["Mg", 0.8489, 0.6505, 0.5362], ["Mg", 0.5456, 0.0691, 0.8235], ["Mg", 0.1788, 0.194, 0.6498], ["Mg", 0.0123, 0.5243, 0.9361], ["Sm", 0.7296, 0.0057, 0.7373], ["Mg", 0.5731, 0.7952, 0.5834], ["Mg", 0.7549, 0.7909, 0.8051], ["Sm", 0.375, 0.7753, 0.6695], ["Mg", 0.7321, 0.98, 0.8946], ["Mg", 0.7042, 0.699, 0.9152], ["O", 0.0293, 0.301, 0.555], ["O", 0.4284, 0.371, 0.9052], ["Mg", 0.8729, 0.387, 0.5643], ["Mg", 0.4506, 0.7321, 0.8819], ["O", 0.748, 0.0525, 0.9541], ["O", 0.7529, 0.7647, 0.5788], ["O", 0.6304, 0.4369, 0.7445], ["O", 0.2017, 0.5818, 0.7758], ["Mg", 0.1422, 0.5664, 0.8384], ["O", 0.1507, 0.1482, 0.9816], ["O", 0.056, 0.7048, 0.9576], ["Mg", 0.2777, 0.8112, 0.8325], ["O", 0.2547, 0.3409, 0.6208], ["Mg", 0.8248, 0.2017, 0.931], ["O", 0.4785, 0.6705, 0.7244], ["O", 0.9971, 0.5976, 0.8759], ["Sm", 0.0766, 0.69, 0.6336], ["O", 0.9566, 0.6431, 0.7545], ["Mg", 0.5692, 0.572, 0.8217], ["O", 0.3787, 0.6659, 0.943], ["O", 0.2093, 0.5774, 0.5724], ["O", 0.2921, 0.2546, 0.4971], ["O", 0.5809, 0.6038, 0.8834], ["Mg", 0.1013, 0.2708, 0.8601], ["Mg", 0.3333, 0.7537, 0.5582], ["Mg", 0.3117, 0.9821, 0.6016], ["O", 0.2189, 0.0374, 0.5503], ["Mg", 0.6458, 0.1069, 0.5391], ["O", 0.882, 0.4189, 0.7192], ["O", 0.0012, 0.7684, 0.5568], ["O", 0.336, 0.1106, 0.6433], ["Mg", 0.64, 0.4049, 0.6136], ["O", 0.9827, 0.9783, 0.5016], ["O", 0.7964, 0.7749, 0.4912], ["O", 0.9827, 0.5573, 0.4985]]}, "definitions": "The barrier for holes is the channel's valence edge less the insulator's, and that for electrons is the insulator's conduction edge less the channel's. By our own rule, the glass's valence edge passes over one filled level for every 20 anions, which in oxides usually puts it 0.2 to 0.7 eV under the highest, and with nitrogen can put it further. Its conduction edge passes over up to as many empty levels that are spread over fewer than ten atoms.", "run_times": ["r²SCAN and HSE06 on the channel's crystal in our DFT code (8 atoms): 120 s on 16 vCPUs (Intel Xeon).", "melt, quench and vibrations of the glass with PET-MAD, 6 runs (125 atoms): 2,139 to 2,365 s each on 4 vCPUs (AMD EPYC).", "r²SCAN relaxation of the glass in our DFT code, 6 runs (125 atoms): 99 to 243 s each on 16 vCPUs (AMD EPYC).", "levels of the glass in our DFT code, once with HSE06 and twice with dielectric-dependent PBE0, 6 runs (125 atoms): 297 to 491 s each on 16 vCPUs (AMD EPYC, Intel Xeon).", "melt and quench of the insulator on the channel with PET-MAD, 10 runs (237 atoms): 718 to 1,491 s each on 16 vCPUs (AMD EPYC, Intel Xeon).", "r²SCAN relaxation of the stack in our DFT code, 10 runs (237 atoms): 140 to 295 s each on 16 vCPUs (AMD EPYC)."]}